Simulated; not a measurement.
{"formula": "Ag3SF", "space_group": "R3", "property": "piezoelectric response", "method": {"name": "r²SCAN, from the Berry phases and stresses of strained cells, the Born charges and the vibrations at Γ, at 0 K", "program": "dft", "known_error": "In our tests of r²SCAN on three crystals like wurtzite, d₃₃ was 2 to 20% from the measured one, and a soft crystal's coefficients, or those whose electrons' and atoms' parts largely cancel, can be much further off."}, "notes": ["The coefficients are the independent ones of one domain, in Voigt's notation, with x along a and y in the plane of a and b. e is for a held strain, and d for a free crystal. Both change sign in the inverted crystal.", "The remaining notes are on the crystal's structure and ground state.", "r²SCAN puts Cu's and Ag's filled d levels too high, so such a compound's gap is typically 0.6 to 1.1 eV too narrow, and can close."], "caution": "The crystal's structure or ground state is in some doubt; see the notes after the results.", "structure": {"cell": {"a": 6.124, "c": 8.911}, "sites": [["Ag", "9b", 0.0073, 0.2827, 0], ["S", "3a", 0, 0, 0.2002], ["F", "3a", 0, 0, 0.6123]], "relaxed_in": "r²SCAN", "starting_structure": "a calculated one, made by putting other elements into a structure from the Materials Project or the Crystallography Open Database and relaxing it with the learned potential PET-OMat"}, "values": {"largest_longitudinal_e_C_per_m2": 0.91, "largest_longitudinal_d_pC_per_N": 28.7, "largest_shear_d_pC_per_N": 55.7, "size_of_hydrostatic_d_pC_per_N": null, "largest_longitudinal_g_mV_m_per_N": 239, "largest_thickness_coupling_k2_percent": 10.6, "largest_shear_thickness_coupling_k2_percent": 13.7, "largest_clamped_film_e31f_C_per_m2": 1.07, "largest_harvesting_figure_GPa": 7.9, "e_C_per_m2": {"e11": -0.31, "e14": 0.14, "e15": -0.3, "e22": 0.02, "e31": -1.2, "e33": -0.26}, "d_pC_per_N": {"d11": -17.5, "d14": 27.2, "d15": -25.4, "d22": -5.9, "d31": -22.2, "d33": 28.0}, "elastic_constants_GPa": {"C11": 65.1, "C12": 42.0, "C13": 42.4, "C33": 58.4, "C44": 12.1, "C14": 4.9, "C15": 1.3}}, "ground_state": {"method": "r²SCAN", "program": "dft", "energy_above_hull_meV_per_atom": 27, "magnetic_order": "none"}, "notes_on_the_results": {"notes": ["The longitudinal e is largest in size along (x, y, z) = (0.84, 0.00, 0.54), at −0.91 C/m². Of that, +0.29 comes from the electrons with the atoms held, and −1.20 from the atoms' shifts.", "A plate's most nearly longitudinal thickness vibration has a coupling k² of up to 10.6%, with the plate's normal along (x, y, z) = (−0.37, 0.77, 0.52). Along it, the static permittivity with the cell held is 11.8, and the stiffness against stretching is 65 GPa. A shear thickness vibration's k² is up to 13.7%, with the normal along (x, y, z) = (−0.09, 0.53, 0.85). Its motion is along (x, y, z) = (0.21, 0.82, −0.53), with an e of 0.41 C/m² in size and a stiffness at zero field of 8.2 GPa. The static permittivity along that normal is 14.4.", "In a film that its substrate holds in the plane, the transverse coefficient e₃₁,f, which is the charge on its faces for a stretch in the plane, is up to 1.07 C/m² in size, with the film's normal along (x, y, z) = (0.00, −0.20, 0.98). With that normal, e₃₁,f is −1.07 C/m² for a stretch along (x, y, z) = (0.98, 0.20, 0.04), against −0.83 for one across that. Of the −1.07, +0.24 comes from the electrons with the atoms held, and −1.31 from the atoms' shifts. The harvesting figure e₃₁,f²/ε is up to 7.9 GPa, with the normal along (x, y, z) = (0.00, −0.18, 0.98), where the film's relative permittivity is 16.4.", "In size, the largest longitudinal d is 28.7 pC/N, along (x, y, z) = (−0.38, 0.85, 0.36). The largest voltage coefficient g of a plate with electrodes on its faces, which is d over the free crystal's permittivity, both along its normal, is 239 mV m/N, along (x, y, z) = (−0.38, 0.87, 0.30). The largest shear coefficient of any cut is 55.7 pC/N in size, with the field along (x, y, z) = (0.59, 0.00, 0.81), and the shear in a plane that contains the field. The hydrostatic coefficient is too unsure to count as a result, since a small error in the forces would change it by more than a quarter. The least principal strain coefficient for a field along the polar axis is too unsure to count as a result, since a small error in the forces would change it by more than a quarter. The smaller entries of d are as uncertain, though the largest is firm.", "Those oversensitive figures came out as follows: the hydrostatic coefficient 16.5 pC/N and the least principal strain coefficient −22.2 pC/N.", "The remaining notes are on the crystal's structure and ground state.", "The crystal's relaxation moved far from the starting structure.", "Another structure of this formula, one from Alexandria in space group P2_1/c, lies 20 meV per atom below the crystal."]}, "run_times": {"this_property": ["r²SCAN DFPT Γ-point phonons, permittivity and Born charges with their ground state (5 atoms, 250 k-points, further k-points of its own for the field's response): 3.3 min on 4 vCPUs (Intel Xeon Platinum 8175M).", "r²SCAN DFPT Γ-point phonons with their ground state (5 atoms, 896 k-points): 2.0 min on 4 vCPUs (Intel Xeon 6975P-C).", "r²SCAN single point with Berry-phase polarisation (5 atoms, 10×10×10 k-mesh): 24 s on 4 vCPUs (AMD EPYC).", "r²SCAN single point with Berry-phase polarisation, 4 runs (5 atoms, 10×10×10 k-mesh): 17 to 19 s each on 16 vCPUs (AMD EPYC), summing to 73 s.", "Together these used 42 vCPU-minutes."]}}